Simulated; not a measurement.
{"formula": "Y2Ni4AgGe3", "space_group": "P-4m2", "property": "relaxed structure and formation energy", "method": {"name": "r²SCAN", "program": "dft", "known_error": "On alloys and other crystals with few anions or none in our tests, it missed measured formation enthalpies by 0.05 eV per atom and volumes by 1.5% on average. Its competing phases and elements may have used any of our builds. Put on one zero, their energies agreed within 0.13 meV per atom in nine of ten, but about one magnetic run in fifty ended in another state."}, "notes": ["The hull is built from a list of measured and predicted phases of these elements, in the same method. Most of those were relaxed by a learned potential and then loosely by DFT, which in a few left the potential's cell as it was.", "In our tests the cohesive energies of 22 transition metals missed by 0.4 eV per atom on average, and a compound carries its elements' errors in proportion.", "The states at the Fermi level are averaged over about 0.1 eV.", "A label such as Ni1 counts that element's sites, in the structure's order.", "The formation energy is relative to hcp Y (ferromagnetic in r²SCAN, unlike the real metal; the moments lower that metal by about 40 meV per Y atom), ferromagnetic fcc Ni, fcc Ag and diamond Ge.", "Our list of phases has no other structure of this formula, so none was compared."], "values": {"formation_energy_eV_per_atom": -0.553, "energy_above_hull_meV_per_atom": 70, "cohesive_energy_eV_per_atom": 4.69, "band_gap_eV": 0.0, "states_at_fermi_level_per_eV_per_atom": 0.63, "unenhanced_sommerfeld_coefficient_mJ_per_K2_per_mol_of_atoms": 1.49, "density_g_per_cm3": 7.57, "volume_Å3_per_atom": 16.2, "magnetic_order": "none", "dimensions_of_bonding": 3, "is_polar": false, "nearest_neighbours_Å": {"Ni–Ge": 2.28, "Ni–Ag": 2.45, "Y–Ni": 3.1}, "neighbours": {"Y": "8 Ni (4 at 3.10 and 4 at 3.13 Å), 6 Ge (4 at 3.12 and 2 at 3.21 Å) and 2 Ag at 3.21 Å [1 more Ge at 3.57 Å]", "Ni1 and Ni2": "4 Ge at 2.37 Å, 4 Ni at 2.89 Å and 4 Y at 3.13 Å", "Ni3": "3 Ge (1 at 2.28 and 2 at 2.45 Å), 2 Ag at 2.45 Å and 4 Y at 3.10 Å", "Ag": "4 Ni at 2.45 Å, 4 Ge at 2.89 Å and 4 Y at 3.21 Å [distorted cuboctahedron]", "Ge1": "4 Ni at 2.45 Å, 4 Ag at 2.89 Å and 4 Y at 3.21 Å [distorted cuboctahedron]", "Ge2": "5 Ni (1 at 2.28 and 4 at 2.37 Å) and 4 Y at 3.12 Å [1 more Y at 3.57 Å]"}, "shortest_distances_of_other_pairs_Å": {"Ge–Ge": 3.77}, "lowest_mixture_of_other_formulas": [{"formula": "YNi3Ge2", "space_group": "C2/m", "share_of_atoms": 0.6, "formation_energy_eV_per_atom": -0.621, "structure_is_from": "Alexandria"}, {"formula": "YNiGe", "space_group": "Pnma", "share_of_atoms": 0.3, "formation_energy_eV_per_atom": -0.831, "structure_is_from": "the Materials Project"}, {"formula": "Ag", "share_of_atoms": 0.1}], "energy_above_that_mixture_meV_per_atom": 70}, "structure": {"cell": {"a": 4.091, "c": 9.683}, "sites": [["Y", "2g", 0, 0.5, 0.244], ["Ni", "1a", 0, 0, 0], ["Ni", "1b", 0.5, 0.5, 0], ["Ni", "2g", 0, 0.5, 0.6399], ["Ag", "1c", 0.5, 0.5, 0.5], ["Ge", "1d", 0, 0, 0.5], ["Ge", "2g", 0, 0.5, 0.8755]], "relaxed_in": "r²SCAN", "before_relaxation": {"source": "a guess, made by putting other elements into a known structure and scaling its cell", "space_group": "P-4m2", "cell": {"a": 4.165, "c": 9.561}, "sites": [["Y", "2g", 0, 0.5, 0.2535], ["Ni", "1a", 0, 0, 0], ["Ni", "1b", 0.5, 0.5, 0], ["Ni", "2g", 0, 0.5, 0.6277], ["Ag", "1c", 0.5, 0.5, 0.5], ["Ge", "1d", 0, 0, 0.5], ["Ge", "2g", 0, 0.5, 0.8759]]}}, "notes_on_the_results": {"notes": ["DFT reaches this structure both by itself and after a learned potential has taken the relaxation's first steps. No distortion of lower symmetry was looked for, except any that an order of spins or orbitals brings, so the crystal may be unstable against one.", "No lower state came from starting with parallel or opposed spins."]}, "run_times": {"relaxation_and_ground_state": ["The learned potential PET-OMat, first guess at the structure, which DFT may not use (10 atoms): 8 s on 4 vCPUs (Intel Xeon).", "r²SCAN single point, 11 runs: from 8 s (10 atoms, 196 k-points, light settings) to 34 s (20 atoms, 98 k-points, spin-polarised, light settings) on 4 vCPUs (AMD EPYC), summing to 2.9 min.", "r²SCAN single point, 2 runs (20 atoms, spin-polarised, light settings): 30 s (108 k-points) and 35 s (128 k-points) on 16 vCPUs (AMD EPYC).", "r²SCAN relaxation (10 atoms, 256 k-points, 7 steps): 15 s on 16 vCPUs (AMD EPYC).", "r²SCAN relaxation (10 atoms, 100 k-points, 4 steps): 11 s on 4 vCPUs (AMD EPYC).", "r²SCAN single point with band energies (10 atoms, 256 k-points, bands at 148 k-points): 11 s on 16 vCPUs (AMD EPYC).", "Together these used 37 vCPU-minutes."]}}